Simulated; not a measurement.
{"formula": "Rh5Pt4", "space_group": "I4/mmm", "property": "relaxed structure and formation energy", "method": {"name": "r²SCAN", "program": "dft", "known_error": "On alloys and other crystals with few anions or none in our tests, it missed measured formation enthalpies by 0.05 eV per atom and volumes by 1.5% on average. Its competing phases and elements may have used any of our builds. Put on one zero, their energies agreed within 0.13 meV per atom in nine of ten, but about one magnetic run in fifty ended in another state."}, "notes": ["A learned potential took the relaxation's first steps, and DFT finished it. No distortion of lower symmetry was looked for, except any that an order of spins or orbitals brings, so the crystal may be unstable against one.", "The values with spin–orbit coupling rest on a further run, with no atom moved and the spins started along c. All the others leave it out.", "The hull is built from a list of measured and predicted phases of these elements, in the same method. Most of those were relaxed by a learned potential and then loosely by DFT, which in a few left the potential's cell as it was.", "In our tests the cohesive energies of 22 transition metals missed by 0.4 eV per atom on average, and a compound carries its elements' errors in proportion.", "The states at the Fermi level are averaged over about 0.1 eV.", "A label such as Rh1 counts that element's sites, in the structure's order.", "The formation energy is relative to fcc Rh and fcc Pt.", "The magnetic orders were compared without spin–orbit coupling, which is strong on Rh, and can change which is lowest."], "caution": "Some of these results are doubtful; see the notes after them.", "structure": {"cell": {"a": 8.204, "c": 3.862}, "sites": [["Rh", "2a", 0, 0, 0], ["Rh", "8h", 0.3358, 0.3358, 0], ["Pt", "8i", 0.3282, 0, 0]], "relaxed_in": "r²SCAN", "before_relaxation": {"source": "a calculated one from the Alexandria database", "space_group": "I4/mmm", "cell": {"a": 8.277, "c": 3.896}, "sites": [["Rh", "2a", 0, 0, 0], ["Rh", "8h", 0.3355, 0.3355, 0], ["Pt", "8i", 0.329, 0, 0]]}}, "values": {"formation_energy_eV_per_atom": -0.023, "energy_above_hull_meV_per_atom": 5, "cohesive_energy_eV_per_atom": 5.57, "band_gap_eV": 0.0, "states_at_fermi_level_per_eV_per_atom": 1.64, "unenhanced_sommerfeld_coefficient_mJ_per_K2_per_mol_of_atoms": 3.87, "density_g_per_cm3": 16.54, "volume_Å3_per_atom": 14.44, "magnetic_order": "ferromagnetic", "kind_of_order_is_decided_in_this_method": false, "net_moment_μB_per_formula_unit": 3.26, "formation_energy_with_spin_orbit_eV_per_atom": -0.024, "band_gap_with_spin_orbit_eV": 0.0, "states_at_fermi_level_with_spin_orbit_per_eV_per_atom": 1.56, "dimensions_of_bonding": 3, "is_polar": false, "nearest_neighbours_Å": {"Rh–Pt": 2.69, "Rh–Rh": 2.69}, "neighbours": {"Rh1": "4 Pt at 2.69 Å and 8 Rh at 2.71 Å [cuboctahedron]", "Rh2": "6 Rh (2 at 2.69, 2 at 2.71 and 2 at 2.77 Å) and 6 Pt (4 at 2.71 and 2 at 2.76 Å) [cuboctahedron]", "Pt": "7 Rh (1 at 2.69, 4 at 2.71 and 2 at 2.76 Å) and 5 Pt (4 at 2.78 and 1 at 2.82 Å) [cuboctahedron]"}, "lowest_mixture_of_other_formulas": [{"formula": "RhPt", "space_group": "I4_1/amd", "share_of_atoms": 0.778, "formation_energy_eV_per_atom": -0.029, "structure_is_from": "Alexandria"}, {"formula": "Rh3Pt", "space_group": "I4/mmm", "share_of_atoms": 0.222, "formation_energy_eV_per_atom": -0.023, "structure_is_from": "the Materials Project"}], "energy_above_that_mixture_meV_per_atom": 5}, "notes_on_the_results": {"notes": ["The magnetic order is undecided, since the lowest states are too close to rank with confidence. DFT often gives a metal weak moments that the real one lacks, so this one's may not be real."]}, "run_times": {"relaxation_and_ground_state": ["The learned potential PET-MAD, first guess at the structure, which DFT may not use (9 atoms): 13 s on 4 vCPUs (AMD EPYC).", "r²SCAN single point, 13 runs: from 14 s (9 atoms, 81 k-points, spin-polarised) to 85 s (9 atoms, 320 k-points, spin-polarised, light settings) on 4 vCPUs, summing to 7.8 min.", "r²SCAN single point, 4 runs (18 atoms, spin-polarised, light settings): from 11 s (160 k-points) to 18 s (180 k-points) on 16 vCPUs (AMD EPYC), summing to 53 s.", "r²SCAN relaxation (9 atoms, 320 k-points, spin-polarised, 4 steps): 18 s on 16 vCPUs (Intel Xeon).", "r²SCAN single point with band energies (9 atoms, 648 k-points, bands at 159 k-points, spin-polarised): 29 s on 16 vCPUs (Intel Xeon).", "r²SCAN single point with density of states (9 atoms, 192 k-points, 1,536-point k-mesh for the density of states, spin-polarised): 18 s on 16 vCPUs (Intel Xeon).", "r²SCAN+SOC single point with density of states (9 atoms, 192 k-points, 1,536-point k-mesh for the density of states): 21 s on 16 vCPUs (AMD EPYC).", "Together these used 69 vCPU-minutes."]}}